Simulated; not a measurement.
{"material": "amorphous Al₅₄Mg₃₇Si₉ oxide", "family": "silicate glasses and oxynitrides", "design": {"base": "Al", "second": "Mg", "second_percent": 37, "third": "Si", "third_percent": 9, "fourth": null, "fourth_percent": 0, "nitrogen": 0}, "nominal_atomic_percent": {"Al": 22.88, "Mg": 15.68, "O": 57.63, "Si": 3.81}, "method": "One cell of this glass, which learned potentials quenched from the melt and DFT then relaxed. One cell's values scatter about the glass's. Springs kept the hot anions from pairing. So fast a quench leaves more disorder than a real glass has, and the composition may really crystallise or unmix. VASP then calculated the cells in r²SCAN+rVV10 at one k-point, without spin. A cell counts as relaxed if no force is over 0.15 eV/Å. A learned potential proposes how the ions follow a strain or a field, and directions in which it slides are pinned. That can leave one cell's modulus a fifth too high. The moduli are Voigt's averages, an upper bound. Neighbours are counted within 1.32 times the cation's usual distance to its three nearest anions, and their means are over the cations. The mean bond length averages each kind of bond's median. The formation energy is from the elements' crystals and molecules, whose runs had their own cutoff and k-meshes, with no correction. The electrons' responses are plain r²SCAN's. The spectrum is of independent electrons on a finer mesh, with the empty bands raised by HSE06's shift. Tauc's line is fitted where α is 30,000 to 200,000 per cm, and no gap is given where it ends well below the cells' lowest transitions. The index is at 633 nm, from ε∞ in a finite field, with that spectrum's dispersion.", "check_against_measurements": {"summary": "Against measurements on dense films and bulk glasses of oxides and oxynitrides, this method's mean error, and its root-mean-square error in a change, were: density 1% low and 5% (45 cases); Young's modulus 18% low and 21% (29 cases); index 1% high and 3% (34 cases); dielectric constant κ 3% low and 37% (76 cases); Tauc gap 13% low and 23% (31 cases, and 1 with no value). Over amorphous materials of all sorts, they were 1% high and 2% for 50 bond lengths, and 1% high and 13% for 53 coordination numbers. No formation energy or thermal conductivity was compared.", "properties": {"density": {"bar": "met", "least_change_taken_as_resolved": "12%"}, "Young's modulus": {"bar": "missed, with an error in a change of 21% (23% among films), against a bar of 11% and 64% for predicting no change", "least_change_taken_as_resolved": "26%"}, "refractive index": {"bar": "missed, with an error in a change of 4.1% among films, against a bar of 3.5% and 19% for predicting no change", "least_change_taken_as_resolved": "7%"}, "dielectric constant κ": {"bar": "missed, with an error in a change of 37% (45% among films), against a bar of 15% and 90% for predicting no change", "least_change_taken_as_resolved": "45%"}, "Tauc gap": {"bar": "missed, with an error in a change of 23%, against a bar of 9% and 39% for predicting no change", "least_change_taken_as_resolved": "26%"}, "mean bond length": {"bar": "missed, with an error in a change of 2.7% among films, against a bar of 2% and 22% for predicting no change", "least_change_taken_as_resolved": "4%"}, "mean coordination number": {"bar": "missed, with an error in a change of 13% (15% among films), against a bar of 10% and 69% for predicting no change", "least_change_taken_as_resolved": "17%"}}}, "atoms_in_the_cell": {"Al": 22, "Mg": 16, "O": 57, "Si": 4}, "density_g_per_cm3": 3.101, "youngs_modulus_gpa": 130.787, "mean_coordination": 4.69, "mean_bond_length_angstrom": 1.903, "formation_energy_ev_per_atom": -3.12, "static_dielectric_constant": 9.406, "refractive_index": 1.667, "tauc_gap_ev": 5.198, "bulk_modulus_gpa": 107.264, "shear_modulus_gpa": 50.427, "electronic_dielectric_constant": 2.737, "hse06_gap_between_levels_at_gamma_ev": 5.505, "failures": [], "structure_from_the_learned_potential": {"cubic_cell_side_angstrom": 10.25, "positions_angstrom": {"Al": [[4.315, 8.803, 5.937], [4.059, 9.179, 3.248], [8.286, 5.268, 8.162], [1.729, 0.03, 5.222], [7.333, 5.733, 5.068], [5.187, 6.527, 1.68], [3.907, 9.875, 0.458], [4.056, 6.104, 4.3], [0.111, 6.662, 2.095], [8.267, 2.666, 9.45], [2.39, 2.205, 9.498], [8.125, 2.172, 3.369], [9.491, 8.064, 4.729], [10.054, 4.156, 3.889], [2.55, 3.151, 4.758], [7.825, 5.203, 0.782], [10.204, 0.355, 8.629], [3.236, 0.102, 7.949], [6.973, 9.545, 9.848], [6.541, 9.158, 7.359], [6.751, 8.58, 3.865], [5.724, 1.598, 8.194]], "Mg": [[0.508, 7.411, 7.689], [4.914, 4.133, 6.248], [2.81, 7.416, 0.063], [1.402, 9.048, 2.253], [2.364, 4.473, 1.692], [5.292, 3.999, 3.123], [0.773, 2.6, 6.929], [1.435, 5.775, 5.774], [5.379, 4.294, 10.023], [0.391, 4.542, 9.714], [7.89, 3.249, 6.254], [6.052, 1.645, 1.435], [5.667, 6.698, 8.514], [10.196, 2.083, 1.256], [9.411, 7.734, 10.041], [5.548, 1.457, 4.892]], "O": [[0.726, 5.158, 2.738], [7.274, 5.335, 6.76], [1.944, 1.701, 5.647], [8.877, 3.561, 7.984], [10.118, 8.915, 8.642], [2.366, 5.419, 10.012], [2.14, 6.284, 7.574], [0.818, 3.924, 5.312], [9.618, 1.119, 7.107], [8.817, 6.484, 1.314], [6.455, 2.504, 3.318], [10.192, 9.773, 5.198], [7.807, 7.315, 4.54], [4.46, 0.784, 2.638], [4.294, 2.903, 4.77], [4.379, 4.841, 8.19], [8.173, 9.474, 3.344], [5.614, 10.206, 0.441], [2.666, 9.423, 6.488], [4.721, 6.654, 0.027], [3.975, 1.693, 8.709], [8.886, 3.827, 0.432], [8.417, 4.426, 4.553], [1.609, 0.986, 8.444], [3.882, 5.632, 2.593], [6.114, 2.566, 6.739], [5.656, 7.922, 2.662], [9.72, 2.716, 3.028], [3.719, 7.771, 4.56], [5.417, 9.622, 4.576], [10.22, 7.006, 5.903], [7.98, 1.229, 1.808], [0.063, 0.141, 1.881], [3.32, 9.135, 9.241], [0.963, 7.544, 0.831], [5.447, 7.778, 6.795], [6.484, 2.597, 9.655], [5.658, 5.375, 4.638], [8.278, 9.144, 0.682], [3.096, 4.988, 5.24], [3.353, 8.684, 1.638], [4.387, 3.074, 1.369], [1.404, 3.122, 0.427], [4.969, 0.013, 7.093], [1.937, 3.666, 8.205], [7.05, 0.385, 8.44], [2.443, 9.877, 3.728], [9.694, 6.091, 8.79], [7.05, 5.372, 9.417], [6.973, 8.155, 8.806], [9.427, 1.406, 9.762], [2.389, 2.77, 2.963], [8.235, 1.565, 5.053], [7.84, 9.431, 6.144], [6.311, 5.09, 1.67], [0.208, 7.852, 3.319], [2.818, 1.066, 0.758]], "Si": [[8.758, 10.041, 1.933], [8.924, 0.342, 5.88], [3.426, 1.899, 2.062], [2.773, 5.09, 8.454]]}}, "structure_relaxed_by_dft": {"cubic_cell_side_angstrom": 10.242, "positions_angstrom": {"Al": [[4.31, 8.795, 5.936], [4.06, 9.169, 3.245], [8.293, 5.268, 8.159], [1.719, 0.03, 5.212], [7.324, 5.727, 5.057], [5.181, 6.533, 1.682], [3.905, 9.861, 0.459], [4.045, 6.098, 4.306], [0.116, 6.66, 2.093], [8.267, 2.662, 9.455], [2.397, 2.205, 9.482], [8.119, 2.18, 3.358], [9.479, 8.058, 4.728], [10.044, 4.15, 3.868], [2.537, 3.142, 4.757], [7.815, 5.202, 0.787], [10.196, 0.361, 8.624], [3.229, 0.105, 7.942], [6.977, 9.536, 9.841], [6.536, 9.148, 7.355], [6.745, 8.582, 3.875], [5.723, 1.595, 8.186]], "Mg": [[0.507, 7.414, 7.686], [4.894, 4.111, 6.247], [2.811, 7.411, 0.059], [1.41, 9.036, 2.255], [2.375, 4.473, 1.684], [5.276, 3.998, 3.12], [0.763, 2.606, 6.93], [1.417, 5.768, 5.77], [5.375, 4.301, 10.021], [0.388, 4.545, 9.728], [7.884, 3.256, 6.252], [6.042, 1.646, 1.429], [5.667, 6.692, 8.508], [10.232, 2.061, 1.266], [9.414, 7.732, 10.041], [5.56, 1.465, 4.881]], "O": [[0.73, 5.149, 2.721], [7.299, 5.319, 6.746], [1.928, 1.699, 5.648], [8.884, 3.558, 7.987], [10.101, 8.912, 8.635], [2.37, 5.417, 10.006], [2.138, 6.284, 7.562], [0.8, 3.92, 5.303], [9.601, 1.124, 7.105], [8.815, 6.48, 1.315], [6.445, 2.509, 3.306], [10.181, 9.766, 5.195], [7.797, 7.309, 4.536], [4.462, 0.775, 2.623], [4.281, 2.886, 4.771], [4.379, 4.836, 8.181], [8.17, 9.468, 3.353], [5.609, 10.2, 0.426], [2.666, 9.423, 6.475], [4.718, 6.645, 0.025], [3.977, 1.695, 8.696], [8.878, 3.83, 0.438], [8.399, 4.421, 4.514], [1.608, 0.987, 8.432], [3.882, 5.629, 2.596], [6.113, 2.558, 6.728], [5.646, 7.925, 2.67], [9.721, 2.699, 3.02], [3.713, 7.768, 4.559], [5.404, 9.624, 4.579], [10.195, 6.997, 5.909], [7.965, 1.225, 1.806], [0.066, 0.13, 1.886], [3.311, 9.127, 9.233], [0.969, 7.542, 0.831], [5.446, 7.766, 6.788], [6.48, 2.597, 9.651], [5.644, 5.364, 4.644], [8.272, 9.128, 0.688], [3.078, 4.976, 5.229], [3.352, 8.668, 1.637], [4.377, 3.073, 1.366], [1.418, 3.122, 0.42], [4.965, 0.002, 7.105], [1.94, 3.663, 8.189], [7.051, 0.386, 8.433], [2.444, 9.876, 3.718], [9.699, 6.091, 8.793], [7.05, 5.368, 9.409], [6.968, 8.146, 8.8], [9.433, 1.409, 9.769], [2.383, 2.771, 2.961], [8.226, 1.574, 5.043], [7.825, 9.427, 6.133], [6.297, 5.088, 1.667], [0.215, 7.842, 3.326], [2.81, 1.056, 0.751]], "Si": [[8.748, 10.033, 1.937], [8.912, 0.348, 5.872], [3.415, 1.888, 2.06], [2.77, 5.087, 8.444]]}}, "run_times": ["melt and quench on the learned potential PET-MAD-S 1.6 (with VASP's single points, to correct its pressure), 6 runs (97 to 104 atoms): 5,774 to 6,982 s each on 4 vCPUs (AMD EPYC).", "r²SCAN+rVV10 relaxation in VASP, 6 runs (97 to 104 atoms): 196 to 330 s each on 16 vCPUs (AMD EPYC, Intel Xeon).", "r²SCAN response to a field in VASP, 4 runs (97 to 104 atoms): 610 to 897 s each on 16 vCPUs (AMD EPYC).", "r²SCAN+rVV10 force constants in VASP, 4 runs (97 to 104 atoms): 499 to 748 s each on 16 vCPUs (AMD EPYC).", "r²SCAN+rVV10 elastic constants in VASP, with no result: 762 s on 16 vCPUs (Intel Xeon).", "HSE06 levels in VASP, 4 runs (97 to 104 atoms): 96 to 160 s each on 16 vCPUs (AMD EPYC, Intel Xeon).", "r²SCAN optical spectrum in VASP, 4 runs (97 to 104 atoms): 314 to 475 s each on 16 vCPUs (AMD EPYC, Intel Xeon).", "r²SCAN+rVV10 elastic constants in VASP, 5 runs (97 to 104 atoms): 569 to 1,123 s each on 16 vCPUs (AMD EPYC, Intel Xeon)."]}